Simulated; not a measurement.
{"formula": "SrSe", "space_group": "Fm-3m", "property": "point defect", "of": {"defect": "As on Se's site"}, "method": {"name": "DD-RSH-CAM supercell at one k-point, with the atoms held where r²SCAN+rVV10 left them after a search in PBEsol, and corrected for its size", "program": "VASP 6.6.1, with our DFT code for the band gap and the permittivities, and pydefect 0.10.1 for the correction", "known_error": "Four deep acceptors' levels were 0.4 to 1.2 eV deeper than measured."}, "notes": ["Charges from +3 to −1 were calculated, in a supercell of 54 atoms whose images lie 13.2 Å apart. There, at one mean-value k-point, away from Γ, VASP relaxed 18 defect structures with PBEsol, and then, with r²SCAN+rVV10, the best at each charge that the defect held. A relaxation stops, often at its first step in the second functional, once it is predicted to gain under 4 meV more in the first or 8 meV in the second, and that gain is counted. One that runs out of steps may have up to 50 meV left. The size correction (after Kumagai and Oba) uses a static permittivity of 10.2.", "The remaining notes are on the crystal's structure and ground state.", "The gap in r²SCAN+rVV10 is typically 20 to 30% too narrow, by our tests."], "caution": "Some of these results are doubtful; see the notes after them.", "values": {"host_band_gap_eV": 3.73, "stable_charges": [3, 1, 0, -1], "transition_levels": [{"charges": "+3/+1", "above_valence_band_eV": 0.53, "below_conduction_band_eV": 3.2}, {"charges": "+1/0", "above_valence_band_eV": 0.86, "below_conduction_band_eV": 2.87}, {"charges": "0/-1", "above_valence_band_eV": 1.75, "below_conduction_band_eV": 1.97}]}, "structure": {"cell": {"a": 6.243}, "sites": [["Sr", "4a", 0, 0, 0], ["Se", "4b", 0.5, 0.5, 0.5]], "relaxed_in": "r²SCAN+rVV10", "starting_structure": "a measured one from the Crystallography Open Database"}, "ground_state": {"method": "r²SCAN+rVV10", "program": "our DFT code", "energy_above_hull_meV_per_atom": 0, "magnetic_order": "none"}, "notes_on_the_results": {"notes": ["VASP then ran DD-RSH-CAM on five of the defect's structures and on the perfect cell, with the atoms held. Those are the states that were stable in r²SCAN or might become so, and the hybrid hasn't tested any other charge. The valence-band top is the perfect cell's highest level, moved by r²SCAN's step from its k-point to the true top, and the gap of 3.7 eV is DD-RSH-CAM's by our DFT code. DD-RSH-CAM's share of exact exchange falls from 100% at short range to 21% at long range, which is the inverse of the crystal's electronic permittivity, and is half way between at 0.4 Å.", "As the Fermi level rises through the gap, the defect's charge goes from +3 to +1, then 0, then −1. (+3/+1) lies 0.53 eV above the valence-band top and 3.20 eV below the conduction-band bottom. It takes more than one electron at once (negative U), and there the charge +2 lies 0.17 eV higher. (+1/0) lies 0.86 eV above the valence-band top and 2.87 eV below the conduction-band bottom. (0/−1) lies 1.75 eV above the valence-band top and 1.97 eV below the conduction-band bottom.", "Counting from the valence-band top, the study from r²SCAN+rVV10's energies, in HSE06's gap of 3.1 eV, has (+1/0) at 0.44 eV; (0/−1) at 1.27 eV. That puts (+1/0) 2.62 eV and (0/−1) 1.80 eV below HSE06's conduction-band bottom.", "At a charge of −1, it has 6 Sr at 3.05 Å, where Se had 6 Sr at 3.12 Å. At a charge of 0, with one unpaired electron and 77% of the atoms' spin on one As, it has 6 Sr at 3.14 Å, where Se had 6 Sr at 3.12 Å. At a charge of +1, with two unpaired electrons and 75% of the atoms' spin on one As, it has 6 Sr at 3.25 Å, where Se had 6 Sr at 3.12 Å. At a charge of +3, it has 2 Se at 2.46 Å and 3 Sr at 2.84 to 3.12 Å, where Se had 6 Sr at 3.12 Å (of which 3 Sr are now 4.50 to 5.00 Å away), and lies 2.0 Å off the site, and one Sr atom has moved 0.9 Å away from the defect's site.", "Each charge's spin was chosen at a k-point that splits degenerate levels, and in PBEsol unless another came close there, so a higher one may be the true one. At a charge of +3 it has moved so far that it is really an interstitial beside a vacancy. Only the nearest neighbours are listed, so longer bonds may be left out."]}, "run_times": {"this_property": ["Our DFT code, r²SCAN DFPT permittivity and Born charges with their ground state (2 atoms, 5×5×5 k-mesh, further k-points of its own for the field's response): 9 s on 4 vCPUs (AMD EPYC).", "Our DFT code, RPA@r²SCAN dielectric matrix at one q-point with its ground state (2 atoms, 2×2×2 k-mesh, 546 empty bands, 150 eV screening cutoff): 4 s on 4 vCPUs (AMD EPYC).", "Our DFT code, DD-RSH-CAM single point (2 atoms, 5×5×5 k-mesh): 6 s on 16 vCPUs (AMD EPYC).", "Our DFT code, DD-RSH-CAM's screened stand-in single point with band energies (2 atoms, 5×5×5 k-mesh, bands at 1 k-point): 5 s on 16 vCPUs (AMD EPYC).", "Our DFT code, r²SCAN single point, 2 runs (2 atoms): 4 s (5×5×5 k-mesh) and 5 s (9×9×9 k-mesh) on 4 vCPUs (AMD EPYC).", "Our DFT code, r²SCAN single point with band energies, 2 runs (2 atoms, 5×5×5 k-mesh): 3 s (bands at 6 k-points) and 5 s (bands at 46 k-points) on 4 vCPUs (AMD EPYC).", "Our DFT code, HSE06 single point with band energies (2 atoms, 5×5×5 k-mesh, bands at 1 k-point): 9 s on 16 vCPUs (Intel Xeon).", "Our DFT code, r²SCAN single point with band energies (2 atoms, 7×7×7 k-mesh, bands at 4 k-points): 6 s on 4 vCPUs (Intel Xeon).", "Our DFT code, r²SCAN DFPT Γ-point phonons, permittivity and Born charges with their ground state (2 atoms, 5×5×5 k-mesh, further k-points of its own for the field's response): 25 s on 4 vCPUs (Intel Xeon).", "pydefect, finite-size charge corrections, 24 runs: 2 to 4 s each on 4 vCPUs (AMD EPYC), summing to 58 s.", "Its runs, timed or not, include those on the perfect crystal, and the semilocal search for the defect's structures."]}}